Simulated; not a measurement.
{"formula": "Ca4Ir3", "space_group": "C2/c", "property": "electric field gradients and quadrupole couplings", "method": {"name": "r²SCAN", "program": "dft", "known_error": "These runs use's own PAW data, which differ from the ground state's."}, "notes": ["The gradients are for atoms at rest. Vzz is the tensor's principal value of largest size. A coupling is the size of eQVzz/h, for the isotope's tabulated quadrupole moment Q (Stone, IAEA, INDC(NDS)-0833, 2021). A site's number counts its element's sites in the structure's order.", "Spin–orbit coupling is left out, which can move the gradients at and beside Ir. In our tests it moved some heavy elements' by next to nothing, and Bi's in Bi₂Se₃ by over half."], "caution": "Some of these results are doubtful; see the notes after them.", "values": {"sites": {"Ca1": {"Vzz_1e21_V_per_m2": 3.14, "asymmetry": 0.5, "isotope": "43Ca", "quadrupole_coupling_size_MHz": 3.1, "highest_NQR_line_MHz": 0.646}, "Ca2": {"Vzz_1e21_V_per_m2": -5.22, "asymmetry": 0.48, "isotope": "43Ca", "quadrupole_coupling_size_MHz": 5.15, "highest_NQR_line_MHz": 1.08}, "Ir1": {"Vzz_1e21_V_per_m2": 18.0, "asymmetry": 0.84, "Vzz_axis": "at 87° to its shortest bond (to Ir)", "isotope": "191Ir", "quadrupole_coupling_size_MHz": 355, "highest_NQR_line_MHz": 197}, "Ir2": {"Vzz_1e21_V_per_m2": -9.65, "asymmetry": 0.85, "Vzz_axis": "at 78° to its shortest bond (to Ir)", "isotope": "191Ir", "quadrupole_coupling_size_MHz": 190, "highest_NQR_line_MHz": 106}}}, "structure": {"cell": {"a": 9.291, "b": 6.875, "c": 11.282, "beta": 105.04}, "sites": [["Ca", "8f", 0.0464, 0.2437, 0.4811], ["Ca", "8f", 0.2054, 0.4347, 0.7821], ["Ir", "4e", 0, 0.9366, 0.25], ["Ir", "8f", 0.2111, 0.1052, 0.9332]], "relaxed_in": "r²SCAN", "starting_structure": "a guess, made by putting other elements into another crystal's structure, and relaxing or resizing it with learned potentials"}, "ground_state": {"method": "r²SCAN", "program": "dft", "energy_above_hull_meV_per_atom": 0, "magnetic_order": "none"}, "notes_on_the_results": {"notes": ["By Löwdin's projections in the DFT code, Ir1's d orbitals hold 8.09 electrons, and dxy + dx²−y² − (dxz + dyz)/2 − dz² is −0.20, with z along the axis of Vzz; Ir2's d orbitals hold 8.13 electrons, and dxy + dx²−y² − (dxz + dyz)/2 − dz² is −0.17, with z along the axis of Vzz. These counts move charge from anions to cations, so they compare only between sites with like neighbours, and to about 0.03 electron. A positive imbalance makes Vzz more positive, but uneven p orbitals, which aren't counted, often outweigh it.", "The gradient at Ir1 and Ir2 is less sure than the known error says.", "At Ca1 and Ca2, a coarser mesh of k-points may change the gradient by up to a quarter, or by 0.04 × 10²¹ V/m² where it is small.", "Where the asymmetry is near 1, Vzz's sign and axis say little."]}, "run_times": {"this_property": ["r²SCAN single point with electric field gradients (14 atoms, 605 k-points): 44 s on 16 vCPUs (Intel Xeon).", "r²SCAN single point with electric field gradients on a coarser k-mesh as a check (14 atoms, 300 k-points): 2.6 min on 4 vCPUs (Intel Xeon).", "r²SCAN single point (14 atoms, 300 k-points): 27 s on 16 vCPUs (AMD EPYC).", "Together these used 29 vCPU-minutes."]}}